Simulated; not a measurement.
{"formula": "Sc2Ru2C3", "space_group": "C2/m", "property": "relaxed structure and formation energy", "method": {"name": "r²SCAN", "program": "dft", "known_error": "On alloys and other crystals with few anions or none in our tests, it missed measured formation enthalpies by 0.05 eV per atom and volumes by 1.5% on average. Its competing phases and elements may have used any of our builds. Put on one zero, their energies agreed within 0.13 meV per atom in nine of ten, but about one magnetic run in fifty ended in another state."}, "notes": ["A learned potential took the relaxation's first steps, and DFT finished it. No distortion of lower symmetry was looked for, except any that an order of spins or orbitals brings, so the crystal may be unstable against one.", "The hull is built from a list of measured and predicted phases of these elements, in the same method. Most of those were relaxed by a learned potential and then loosely by DFT, which in a few left the potential's cell as it was.", "In our tests the cohesive energies of 22 transition metals missed by 0.4 eV per atom on average, and a compound carries its elements' errors in proportion.", "The states at the Fermi level are averaged over about 0.1 eV.", "A label such as C1 counts that element's sites, in the structure's order.", "The formation energy is relative to hcp Sc (ferromagnetic in r²SCAN, unlike the real metal; the moments lower that metal by about 40 meV per Sc atom), hcp Ru and graphite.", "Our list of phases has no other structure of this formula, so none was compared."], "values": {"formation_energy_eV_per_atom": -0.392, "energy_above_hull_meV_per_atom": 57, "cohesive_energy_eV_per_atom": 6.6, "band_gap_eV": 0.0, "states_at_fermi_level_per_eV_per_atom": 0.46, "unenhanced_sommerfeld_coefficient_mJ_per_K2_per_mol_of_atoms": 1.08, "density_g_per_cm3": 6.2, "volume_Å3_per_atom": 12.55, "magnetic_order": "none", "dimensions_of_bonding": 3, "is_polar": false, "nearest_neighbours_Å": {"Ru–C": 1.96, "Sc–C": 2.26}, "neighbours": {"Sc": "5 C (1 at 2.26, 2 at 2.34 and 2 at 2.37 Å), 7 Ru at 2.91 to 3.38 Å and 6 Sc at 3.24 to 3.63 Å", "Ru": "4 C (1 at 1.96, 2 at 2.03 and 1 at 2.07 Å), 2 Ru at 2.74 Å and 7 Sc at 2.91 to 3.38 Å [2 more Ru at 3.24 Å]", "C1": "2 Ru at 1.96 Å (180° apart) and 4 Sc at 2.37 Å", "C2": "3 Ru (2 at 2.03 and 1 at 2.07 Å) and 3 Sc (1 at 2.26 and 2 at 2.34 Å)"}, "lowest_mixture_of_other_formulas": [{"formula": "Sc3RuC4", "space_group": "C2/m", "share_of_atoms": 0.762, "formation_energy_eV_per_atom": -0.589, "structure_is_from": "the Materials Project"}, {"formula": "Ru", "share_of_atoms": 0.191}, {"formula": "C", "share_of_atoms": 0.048}], "energy_above_that_mixture_meV_per_atom": 57}, "structure": {"cell": {"a": 10.718, "b": 3.243, "c": 5.404, "beta": 110.71}, "sites": [["Sc", "4i", 0.3862, 0, 0.1593], ["Ru", "4i", 0.1561, 0, 0.3265], ["C", "2a", 0, 0, 0], ["C", "4i", 0.2441, 0, 0.7349]], "relaxed_in": "r²SCAN", "before_relaxation": {"source": "a calculated one from the Alexandria database", "space_group": "C2/m", "cell": {"a": 10.752, "b": 3.263, "c": 5.439, "beta": 110.72}, "sites": [["Sc", "4i", 0.3867, 0, 0.1578], ["Ru", "4i", 0.1568, 0, 0.3272], ["C", "2a", 0, 0, 0], ["C", "4i", 0.2431, 0, 0.7356]]}}, "notes_on_the_results": {"notes": ["Through its 5 C, Sc shares edges with 5 Sc and 3 Ru, and corners with 2 Sc (Sc–C–Sc 180°) and 7 Ru. Through its 4 C, Ru shares edges with 3 Sc and 2 Ru, and corners with 7 Sc and 3 Ru (Ru–C–Ru 106 to 180°).", "No lower state came from starting with parallel or opposed spins."]}, "run_times": {"relaxation_and_ground_state": ["The learned potential PET-MAD, first guess at the structure, which DFT may not use (7 atoms): 11 s on 4 vCPUs (AMD EPYC).", "r²SCAN single point, 8 runs (7 atoms): from 8 s (432 k-points, light settings) to 23 s (1,024 k-points) on 4 vCPUs (AMD EPYC), summing to 1.9 min.", "r²SCAN single point, 4 runs (14 atoms, 216 k-points, spin-polarised, light settings): 9 to 16 s each on 16 vCPUs (AMD EPYC), summing to 49 s.", "r²SCAN relaxation (7 atoms, 432 k-points, 7 steps): 12 s on 16 vCPUs (AMD EPYC).", "r²SCAN single point with band energies (7 atoms, 560 k-points, bands at 642 k-points): 8 s on 16 vCPUs (AMD EPYC).", "Together these used 27 vCPU-minutes."]}}